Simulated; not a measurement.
{"formula": "Sr2PtAuAl4", "space_group": "Amm2", "property": "orbital make-up of the electronic states", "method": {"name": "r²SCAN, with Löwdin's projections of the states", "program": "our DFT code", "known_error": "In our tests on 61 crystals, our DFT code and VASP agreed within 0.05 eV on a centre and 1 point on a share nine times in ten, but another choice of orbitals often changes a share by 10 to 60% of itself, and typically moves a centre by 0.1 eV, or by 0.3 for an early metal's d and 0.7 for a metal's p."}, "notes": ["Our DFT code projects the states on free atoms' orbitals, made orthogonal by Löwdin's method, and our own script averages over energy, so counts and shares are approximate.", "A shell's centre is the mean energy of the middle 80% of its filled states, over all its element's atoms, and its marks are the means around their 10% and 90% points. Its count includes its share of the bonds, so a formally empty shell has one too.", "Energies are from the Fermi level, and states are counted down to −12 eV, or −17 for Al 3p. A shell may have gaps between its marks, so its centre is a mean and needn't be a level. Weight in a distant band can pull a mark far out, and the centre too.", "Densities of states are of both spins, and are converged to about 5%, except beside narrow peaks and in dips. Those at the Fermi level are averaged over about 0.1 eV, so beside a steep edge they take in its tail.", "The rest of the states lies in shells that aren't named, such as most elements' outer s, or in no orbital, as between the atoms. Most metals' empty p shells aren't projected on, so their neighbours' counts and shares take in part of that weight.", "The empty d shell of Sr is projected on for the shares, and not for the counts.", "The d shell of Sr is wide enough to take in part of the neighbours' states, so its weight at the Fermi level can be too high.", "These states are calculated without spin–orbit coupling, which would split Au 5d and Pt 5d."], "values": {"filled_shells": {"Pt 5d": {"electrons_per_atom": 9.1, "centre_eV": -4.09, "lower_mark_eV": -5.4, "upper_mark_eV": -2.5}, "Au 5d": {"electrons_per_atom": 9.6, "centre_eV": -5.83, "lower_mark_eV": -6.8, "upper_mark_eV": -4.7}, "Al 3p": {"electrons_per_atom": 2.5, "centre_eV": -2.86, "lower_mark_eV": -6.9, "upper_mark_eV": -0.5}}, "states_at_the_fermi_level_per_eV_per_atom": 0.43, "mean_states_per_eV_per_atom_in_ranges_from_the_fermi_level": {"−1.5 to 0 eV": 0.46, "−0.3 to 0 eV": 0.43, "0 to 0.3 eV": 0.4, "0 to 1.5 eV": 0.3}, "shares_at_the_fermi_level_percent": {"Al 3p": 48, "Sr 4d": 31, "Pt 5d": 5, "Au 5d": 2, "the rest": 15}, "states_at_the_fermi_level_per_eV_per_atom_of_its_element": {"Sr 4d": 0.52, "Pt 5d": 0.18, "Au 5d": 0.073, "Al 3p": 0.41}}, "structure": {"cell": {"a": 7.359, "b": 4.255, "c": 11.594}, "sites": [["Sr", "2a", 0, 0, 0], ["Sr", "2b", 0.5, 0, 0.1], ["Pt", "2a", 0, 0, 0.2695], ["Au", "2b", 0.5, 0, 0.8268], ["Al", "4c", 0.1838, 0, 0.7259], ["Al", "4c", 0.3042, 0, 0.373]], "relaxed_in": "r²SCAN", "starting_structure": "a calculated one from the Open Quantum Materials Database"}, "ground_state": {"method": "r²SCAN", "program": "our DFT code", "energy_above_hull_meV_per_atom": 19, "magnetic_order": "none"}, "notes_on_the_results": {"notes": ["Within 1.5 eV of the Fermi level the density of states, per eV and atom and averaged over about 0.1 eV, is highest (0.58) at −1.20 eV. It stays above half of that from −2.68 to +0.47 eV, which reaches beyond those 1.5 eV. Within 1.5 eV of the Fermi level it is lowest (0.22) at +1.00 eV."]}, "run_times": {"this_property": ["Our DFT code, r²SCAN single point with density of states, 2 runs (8 atoms, 405 k-points, 2,601-point k-mesh for the density of states): 36 to 38 s each on 16 vCPUs (AMD EPYC).", "Of these, the runs added for the analysis of the shells (methods run: r²SCAN) used 10 vCPU-minutes.", "Of these, the runs added for the analysis of the Fermi level (methods run: r²SCAN) used 9.6 vCPU-minutes.", "A calculation may also rest on runs that weren't added for it."]}}